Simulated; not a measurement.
{"formula": "Al2SiO5", "space_group": "Pnnm", "property": "pair of antisites", "of": {"defect": "Al and Si on each other's sites", "charge": 0}, "method": {"name": "r²SCAN supercell, relaxed in a fixed cell", "program": "dft", "known_error": "It wasn't checked against measurement; in seven tests a larger cell changed it by up to 0.34 eV, and may change it by more where the two atoms aren't neighbours or leave their sites."}, "notes": ["Two nearby atoms of unlike elements, from among Al and Si, were exchanged in a supercell of 128 atoms that repeats every 11.1 Å, and all atoms were relaxed in the fixed cell.", "Only the neutral defect was calculated, though in a crystal with a gap a charged one may cost less.", "An element's sites are numbered in the order in which the structure lists them.", "The remaining notes are on the crystal's structure and ground state.", "The gap in r²SCAN is typically 20 to 30% too narrow, by our tests."], "values": {"energy_to_exchange_two_nearby_atoms_eV": 1.09}, "structure": {"cell": {"a": 7.791, "b": 7.897, "c": 5.558}, "sites": [["Al", "4e", 0, 0, 0.2418], ["Al", "4g", 0.1297, 0.3612, 0], ["Si", "4g", 0.2462, 0.7484, 0], ["O", "4g", 0.0773, 0.1371, 0], ["O", "4g", 0.1029, 0.5999, 0], ["O", "4g", 0.4247, 0.6376, 0], ["O", "8h", 0.2298, 0.8666, 0.2396]], "relaxed_in": "r²SCAN", "starting_structure": "a measured one from the Crystallography Open Database"}, "ground_state": {"method": "r²SCAN", "program": "dft", "energy_above_hull_meV_per_atom": 0, "magnetic_order": "none"}, "notes_on_the_results": {"notes": ["The cheapest pair is Al2–Si (3.05 Å), whose exchange takes 1.09 eV.", "The mean distance to the atoms that were nearest to each site goes from 1.84 to 1.73 Å with Si on Al2's site (5 O, which end at 1.67 to 1.87 Å) and from 1.63 to 1.74 Å with Al on Si's site (4 O).", "The crystal's gap in r²SCAN is 5.67 eV, and the swap leaves no level deep in it, and no free electrons or holes.", "A learned potential (PET-OMat) gave DFT its first guesses, and found no other low minimum by pushing the atoms around this pair, leaving aside any in which it goes back. Also relaxed: Al2–Si (3.19 Å), 0.03 eV higher; Al2–Si (3.07 Å), 0.05 eV higher; Al1–Si (3.07 Å), 0.50 eV higher; Al1–Si (3.13 Å), 0.53 eV higher."]}, "run_times": {"this_property": ["The learned potential PET-OMat, relaxations of a supercell with an antisite pair (128 atoms, 5 defect positions): 1.7 min on 16 vCPUs (AMD EPYC).", "r²SCAN relaxation in a fixed cell, 6 runs (128 atoms, 4 k-points): from 28 s to 39 s (both of those: 5 steps) on 16 vCPUs (AMD EPYC), summing to 3.2 min.", "r²SCAN single point, 13 runs (128 atoms): from 34 s (4 k-points, spin-polarised) to 80 s (16 k-points) on 16 vCPUs (AMD EPYC), summing to 9.2 min.", "r²SCAN single point, 2 runs (32 atoms): 10 s (16 k-points) and 18 s (64 k-points) on 4 vCPUs (AMD EPYC).", "Together these used 3.8 vCPU-hours.", "Its runs, timed or not, include those on the perfect crystal."]}}